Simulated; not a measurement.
{"material": "I4/mcm FeSn₂(110) on P4₂/mnm RuO₂(101)", "family": "joints between two conductors", "design": {"substrate": "RuO2", "film": "FeSn2", "fit": 1}, "method": "One abrupt interface between two stoichiometric slabs in vacuum, at 0 K, with the film strained to the substrate. Indices are on the axes of each space group's standard setting. Each crystal was relaxed beforehand in r²SCAN+rVV10 in VASP. The learned potential PET-MAD ranked its faces and endings, and with D3 chose the arrangement, and but for magnetic metals and some other magnets set the film's thinning and inner displacements and each slab's far face, which DFT holds as they are. r²SCAN+rVV10 in our DFT code (PAW, 480 eV, dipole correction) relaxed up to 6 Å on each side of the interface, and the same atoms of each slab alone, for up to three pairs of endings. The values are those of the pair with the highest work of separation less the cost of its two cuts, which is the potential's less what the bare slabs gain in DFT.", "check_against_measurements": {"summary": "The works were compared with published values for 30 pairs. The 6 pairs of solid elements, whose values rest on estimated surface energies, were 0.27 J/m² off (root mean square), but the 24 of a metal on a carbide, nitride or boride, mostly measured as liquid drops and then raised by 28% (the median by which the solid metals' calculated surface energies exceed their liquids' measured surface tensions), were 1.3 J/m² too high on average, and their differences hardly beat predicting none (1.15 against 1.26 J/m²). The work functions of 41 faces, nearly all of elements, were 0.31 eV off, and 0.11 eV too low on average. Works between other compounds, and the distance, are unchecked. About a fifth of the library was added after this comparison: most of its magnets, ordered alloys and semimetals, every crystal of over 24 atoms, and those with Pr, Nd or a noble gas.", "properties": {"work of separation": {"bar": "missed, with an error in a change of 1.18 J/m², against a bar of 0.45 and 1.44 for predicting no change", "least_change_taken_as_resolved": "1.45 J/m²"}, "contact potential": {"bar": "missed, with an error in a change of 0.41 eV, against a bar of 0.30 and 0.82 for predicting no change", "least_change_taken_as_resolved": "0.45 eV"}}}, "warnings": ["r²SCAN often makes a magnetic metal's moments too large, as it may FeSn₂'s.", "Nothing tests how far the two crystals would react in time, or whether this interface could be grown. Other faces, endings or oxygen contents can give very different values."], "substrate": {"formula": "RuO2", "space_group": "P4_2/mnm", "lattice_lengths_A": [4.469, 4.469, 3.11], "face": "(101)", "cells_in_the_ending": 1, "outer_planes_before_relaxing": "O₂, Ru₂ at 0.8 Å, O₂ at 1.6 Å, O₂ at 2.6 Å", "on_the_relaxed_bare_face": "each element's outermost atom lies at a depth of 0.0 Å for O and 0.7 Å for Ru", "bare_work_function_eV": 5.35}, "film": {"formula": "FeSn2", "space_group": "I4/mcm", "lattice_lengths_A": [6.555, 6.555, 5.298], "face": "(110)", "cells_in_the_ending": 1, "outer_planes_before_relaxing": "Sn₂, Fe₄ at 0.8 Å, Sn₂ at 1.6 Å", "on_the_relaxed_bare_face": "each element's outermost atom lies at a depth of 0.0 Å for Sn and 1.0 Å for Fe", "space_group_note": "The group is that without the spins. The cell was relaxed in a magnetic order of lower symmetry.", "note": "The lattice lengths are the unstrained crystal's, and the bare levels the strained film's.", "bare_work_function_eV": 4.5}, "fit": "1 cell of FeSn₂(110) on 2 of RuO₂(101), with [001] along [10-1], in 48.7 Å² and 96 atoms; the film is strained by +2.8% and −3.6% in the plane and +0.4% along its normal", "values": {"work_of_separation_J_per_m2": 1.96, "shortest_distance_across_A": 1.86, "contact_potential_eV": -0.86}, "standard_errors": {}, "definitions": {"work_of_separation_J_per_m2": "The energy to part the interface into two relaxed slabs, with the film still strained.", "shortest_distance_across_A": "The shortest distance between an atom of the substrate and one of the film.", "contact_potential_eV": "The film's work function less the substrate's, on the bare faces that join."}, "search": ["the learned potential PET-MAD, with D3's dispersion, relaxed 30 placings of 3 pairs of endings, and has a work of separation of 2.55 J/m² for this one", "RuO₂ ends, before relaxing and in one cell of its face, in O₂, Ru₂ at 0.8 Å, O₂ at 1.6 Å, O₂ at 2.6 Å", "FeSn₂ ends, before relaxing and in one cell of its face, in Sn₂, Fe₄ at 0.8 Å, Sn₂ at 1.6 Å", "the potential has no spin, and was given Cr in place of Fe", "in the search, magnetic FeSn₂ kept its bulk's structure throughout"], "other_endings": ["in the same DFT with FeSn₂ ending in Sn₂, Sn₂ at 1.5 Å, Fe₄ at 2.3 Å (the cut goes through a plane of Sn₄, and leaves it partly filled, with Sn₂), which ranks 0.58 J/m² behind: contact potential −0.83 eV and work of separation 1.43 J/m², with a bare work function of 4.53 eV for FeSn₂ and Sn–O nearest across (its joined cell's furthest atom, of Sn, moved 0.65 Å)", "in the same DFT with FeSn₂ ending in Sn₄, Sn₂ at 1.5 Å, Fe₄ at 2.3 Å, which ranks 0.93 J/m² behind: contact potential −0.87 eV and work of separation 1.10 J/m², with a bare work function of 4.48 eV for FeSn₂ and Sn–O nearest across (its joined cell's furthest atom, of O, moved 0.22 Å)"], "bonding": "shortest distance across 1.86 Å (Fe–O, the film's atom first); contacts within 1.17 times their covalent radii and 0.7 Å of both atoms' shortest: Fe–O 8.2 per nm² at 1.86–2.03 Å, Sn–Ru 4.1 per nm² at 2.52 Å", "magnetism": ["bulk FeSn₂ is antiferromagnetic, with 2.4 µB on Fe, which came lowest from 7 collinear starts in VASP's r²SCAN before it was relaxed, by 20 meV for each magnetic atom; longer and non-collinear orders weren't tried, and the real crystal's may differ", "in our DFT code's spheres, which differ from VASP's, its magnetic atoms nearest the interface have 2.2 to 2.6 µB on Fe, against 2.7 µB on Fe at the bare face; inside the slab they have 2.4 µB on Fe", "FeSn₂'s cells are counted as magnetic ones, and its slab's moments needn't cancel", "with spins started as in the bulk, the joined cell has 1.9 µB, and its parts 0.0"], "moments_of_the_structures_atoms_bohr_magnetons": [-0.02, 0.02, -0.57, 0.57, -0.0, 0.0, 0.02, -0.03, -0.55, 0.56, 0.01, -0.01, 0.0, -0.01, -0.59, 0.6, -0.0, -0.01, -0.0, -0.01, -0.59, 0.38, 0.04, 0.03, -0.02, 0.03, -0.53, 0.65, 0.06, 0.06, -0.02, 0.02, -0.57, 0.56, -0.0, 0.0, 0.03, -0.03, -0.56, 0.55, 0.01, -0.01, 0.0, -0.01, -0.61, 0.61, 0.0, -0.0, -0.02, 0.01, -0.6, 0.64, -0.03, 0.01, 0.02, -0.02, 0.61, -0.49, 0.03, 0.04, 0.05, 0.05, -0.04, -0.04, -0.0, -0.0, 2.53, 2.53, -2.52, -2.52, 0.0, 0.0, 0.0, 0.0, 0.0, 0.0, 0.0, 0.0, 2.42, 2.41, -2.44, -2.44, 0.01, 0.01, 0.01, 0.01, 0.01, 0.01, 0.0, 0.01, 2.61, 2.62, -2.16, -2.18, 0.04, 0.04], "structure": {"cell_A": [[0.0, 5.444, 0.0], [-8.937, 0.0, 0.0], [0.0, 0.0, 38.4]], "symbols": "O O Ru Ru O O O O Ru Ru O O O O Ru Ru O O O O Ru Ru O O O O Ru Ru O O O O Ru Ru O O O O Ru Ru O O O O Ru Ru O O O O Ru Ru O O O O Ru Ru O O Sn Sn Sn Sn Sn Sn Fe Fe Fe Fe Sn Sn Sn Sn Sn Sn Sn Sn Fe Fe Fe Fe Sn Sn Sn Sn Sn Sn Sn Sn Fe Fe Fe Fe Sn Sn", "substrate_atoms": 60, "positions_from_the_learned_potential_A": [[-3.17, 0.45, 6.62], [-3.53, 3.17, 6.62], [-4.35, 1.68, 7.35], [-2.35, 4.4, 7.35], [-1.33, 2.77, 8.1], [-0.9, 0.05, 8.1], [-3.1, 4.21, 9.11], [-3.6, 1.49, 9.11], [-4.49, 5.33, 9.86], [-2.21, 2.61, 9.87], [-1.37, 1.01, 10.66], [-0.86, 3.73, 10.66], [-3.1, 2.43, 11.64], [-3.6, 5.16, 11.64], [-4.47, 3.55, 12.42], [-2.23, 0.83, 12.42], [-1.36, 4.69, 13.21], [-0.87, 1.96, 13.21], [-3.11, 0.66, 14.18], [-3.59, 3.38, 14.18], [-4.47, 1.79, 14.98], [-2.24, 4.52, 14.98], [-1.35, 2.95, 15.75], [-0.89, 0.22, 15.75], [-3.16, 4.29, 16.7], [-3.51, 1.58, 16.71], [-4.47, 0.13, 17.55], [-2.21, 2.7, 17.55], [-1.39, 1.18, 18.57], [-0.85, 3.89, 18.57], [-7.64, 0.45, 6.62], [-8.0, 3.17, 6.62], [-8.82, 1.68, 7.35], [-6.81, 4.4, 7.35], [-5.8, 2.77, 8.1], [-5.37, 0.05, 8.1], [-7.57, 4.21, 9.11], [-8.07, 1.49, 9.11], [-0.02, 5.33, 9.86], [-6.68, 2.61, 9.87], [-5.84, 1.01, 10.66], [-5.33, 3.73, 10.66], [-7.57, 2.43, 11.64], [-8.07, 5.16, 11.64], [0.0, 3.55, 12.42], [-6.7, 0.83, 12.42], [-5.83, 4.69, 13.22], [-5.34, 1.96, 13.21], [-7.58, 0.66, 14.18], [-8.06, 3.38, 14.18], [-8.93, 1.79, 14.98], [-6.7, 4.51, 14.98], [-5.81, 2.94, 15.75], [-5.36, 0.22, 15.76], [-7.66, 4.3, 16.71], [-8.01, 1.57, 16.7], [-0.02, 5.42, 17.55], [-6.7, 2.85, 17.55], [-5.44, 1.47, 18.61], [-5.73, 4.19, 18.62], [-1.91, 4.11, 31.78], [-0.32, 1.39, 31.78], [-6.38, 1.39, 31.78], [-4.79, 4.11, 31.78], [-3.35, 1.39, 30.28], [-7.82, 4.11, 30.28], [-5.58, 2.75, 29.46], [-5.58, 0.03, 29.46], [-1.12, 0.03, 29.46], [-1.12, 2.75, 29.46], [-3.35, 4.11, 28.63], [-7.82, 1.39, 28.63], [-6.38, 4.11, 27.13], [-4.79, 1.39, 27.13], [-1.91, 1.39, 27.13], [-0.32, 4.11, 27.13], [-7.82, 1.39, 25.63], [-3.35, 4.11, 25.63], [-1.12, 2.75, 24.8], [-1.12, 0.03, 24.8], [-5.58, 0.03, 24.8], [-5.58, 2.75, 24.8], [-7.82, 4.11, 23.97], [-3.35, 1.39, 23.97], [-1.91, 4.11, 22.47], [-0.32, 1.39, 22.47], [-6.38, 1.39, 22.47], [-4.79, 4.11, 22.47], [-3.35, 1.39, 20.97], [-7.82, 4.11, 20.97], [-5.58, 2.75, 20.15], [-5.58, 0.03, 20.15], [-1.12, 0.03, 20.15], [-1.12, 2.75, 20.15], [-3.35, 4.11, 19.32], [-7.82, 1.39, 19.32]], "relaxed_positions_A": [[-3.17, 0.45, 6.62], [-3.53, 3.17, 6.62], [-4.35, 1.68, 7.35], [-2.35, 4.4, 7.35], [-1.33, 2.77, 8.1], [-0.9, 0.05, 8.1], [-3.1, 4.21, 9.11], [-3.6, 1.49, 9.11], [-4.49, 5.33, 9.86], [-2.21, 2.61, 9.87], [-1.37, 1.01, 10.66], [-0.86, 3.73, 10.66], [-3.1, 2.43, 11.64], [-3.6, 5.16, 11.64], [-4.47, 3.55, 12.42], [-2.23, 0.83, 12.42], [-1.35, 4.68, 13.21], [-0.88, 1.96, 13.21], [-3.09, 0.67, 14.2], [-3.59, 3.39, 14.19], [-4.46, 1.78, 14.97], [-2.24, 4.49, 15.0], [-1.36, 2.9, 15.81], [-0.87, 0.19, 15.8], [-3.1, 4.33, 16.75], [-3.61, 1.62, 16.77], [-4.47, 0.03, 17.55], [-2.23, 2.74, 17.55], [-1.35, 1.16, 18.44], [-0.88, 3.87, 18.44], [-7.64, 0.45, 6.62], [-8.0, 3.17, 6.62], [-8.82, 1.68, 7.35], [-6.81, 4.4, 7.35], [-5.8, 2.77, 8.1], [-5.37, 0.05, 8.1], [-7.57, 4.21, 9.11], [-8.07, 1.49, 9.11], [-0.02, 5.33, 9.86], [-6.68, 2.61, 9.87], [-5.84, 1.01, 10.66], [-5.33, 3.73, 10.66], [-7.57, 2.43, 11.64], [-8.07, 5.16, 11.64], [0.0, 3.55, 12.42], [-6.7, 0.83, 12.42], [-5.85, 4.66, 13.19], [-5.33, 1.94, 13.19], [-7.59, 0.66, 14.2], [-8.08, 3.39, 14.21], [-8.93, 1.77, 15.0], [-6.7, 4.5, 14.97], [-5.84, 2.9, 15.69], [-5.34, 0.18, 15.69], [-7.55, 4.34, 16.78], [-8.07, 1.59, 16.76], [-0.01, 5.46, 17.55], [-6.69, 2.76, 17.56], [-5.87, 1.1, 18.32], [-5.28, 3.82, 18.33], [-1.92, 5.19, 31.93], [-0.34, 2.47, 31.93], [-6.39, 2.47, 31.93], [-4.8, 5.19, 31.93], [-3.36, 2.47, 30.43], [-7.83, 5.19, 30.43], [-5.6, 3.83, 29.61], [-5.6, 1.11, 29.61], [-1.13, 1.11, 29.61], [-1.13, 3.83, 29.61], [-3.36, 5.19, 28.78], [-7.83, 2.47, 28.78], [-6.39, 5.19, 27.28], [-4.8, 2.47, 27.28], [-1.92, 2.47, 27.28], [-0.34, 5.19, 27.28], [-7.83, 2.47, 25.78], [-3.36, 5.19, 25.78], [-1.13, 3.83, 24.95], [-1.13, 1.11, 24.95], [-5.6, 1.11, 24.95], [-5.6, 3.83, 24.95], [-7.82, 5.18, 24.09], [-3.37, 2.46, 24.1], [-1.91, 5.21, 22.71], [-0.35, 2.49, 22.71], [-6.37, 2.45, 22.61], [-4.83, 5.17, 22.61], [-3.37, 2.49, 21.08], [-7.82, 5.22, 21.07], [-5.66, 3.67, 20.14], [-5.54, 0.97, 20.14], [-1.1, 1.16, 20.45], [-1.16, 3.88, 20.46], [-3.12, 5.24, 19.67], [-8.09, 2.52, 19.64]], "largest_force_eV_per_A": 0.077}, "run_times": ["structure search with the learned potential PET-MAD and D3 (96 atoms): 181 s on 16 vCPUs (Intel Xeon).", "r²SCAN+rVV10 relaxation of a slab in our DFT code, 8 runs (36 to 96 atoms): 50 to 2,802 s each on 16 vCPUs (AMD EPYC, Intel Xeon).", "r²SCAN+rVV10 single point of a slab in our DFT code, 3 runs (96 atoms): 513 to 1,082 s each on 60 vCPUs (Intel Xeon).", "r²SCAN+rVV10 single point of a slab in our DFT code, 4 runs (36 to 60 atoms): 33 to 92 s each on 16 vCPUs (AMD EPYC)."]}